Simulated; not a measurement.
{"formula": "BaMn2V2O8", "space_group": "I4_1/acd", "property": "orbital make-up of the electronic states", "method": {"name": "r²SCAN+U (U = 1.7 eV on Mn and 1 eV on V), with Löwdin's projections of the states", "program": "our DFT code", "known_error": "In our tests on eleven compounds of Cr to Ni, VASP's U, which acts on other orbitals than our DFT code's, gave the d states 1 to 9 points more of the valence edge, in one made the lowest empty state another band's, and moved the d states' centre up by up to 0.4 eV and the anion's p down by up to 0.6 in the five where those were compared, while another choice of orbitals often changes a share by 10 to 60% of itself."}, "notes": ["Our DFT code projects the states on free atoms' orbitals, made orthogonal by Löwdin's method, and our own script averages over energy, so counts and shares are approximate.", "A shell's centre is the mean energy of the middle 80% of its filled states, over all its element's atoms, and its marks are the means around their 10% and 90% points. Its count includes its share of the bonds, so a formally empty shell has one too.", "What a shell has below the lowest energy that is counted, as in the 2s bands of N, O and F, is left out, so its count can be short.", "Energies are from the valence-band top, and states are counted down to −12 eV, or −17 for Ba 5p. A shell may have gaps between its marks, so its centre is a mean and needn't be a level. Weight in a distant band can pull a mark far out, and the centre too.", "The U lowers the filled states of the shell that it acts on and raises the empty ones, so these figures depend on its size.", "The shares of the highest filled and the lowest empty state are means over any states that are degenerate with them. Those within 0.3 eV can differ, since a flatter band nearby can outweigh that state.", "The rest of the states lies in shells that aren't named, such as most elements' outer s, or in no orbital, as between the atoms. Most metals' empty p shells aren't projected on, so their neighbours' counts and shares take in part of that weight.", "The empty d shell of Ba is projected on for the shares, and not for the counts.", "The d shell of Ba is wide enough to take in part of the neighbours' states, so its weight in the filled states can be too high.", "These states are calculated without spin–orbit coupling, which would split Ba 5p.", "The remaining notes are on the crystal's structure and ground state.", "In our tests on oxides of divalent Mn or Ni, the gap in r²SCAN with a U was mostly too narrow, by up to 1.8 eV.", "r²SCAN+U can choose the wrong magnetic order, or give one to a crystal that really has none."], "values": {"filled_shells": {"Ba 5p": {"electrons_per_atom": 5.9, "centre_eV": -11.58, "lower_mark_eV": -11.6, "upper_mark_eV": -10.9}, "Mn 3d": {"electrons_per_atom": 5.1, "centre_eV": -2.41, "lower_mark_eV": -5.0, "upper_mark_eV": -0.2}, "V 3d": {"electrons_per_atom": 2.9, "centre_eV": -4.29, "lower_mark_eV": -5.4, "upper_mark_eV": -2.0}, "O 2p": {"electrons_per_atom": 5.0, "centre_eV": -3.49, "lower_mark_eV": -5.2, "upper_mark_eV": -1.7}}, "shares_within_0.3_eV_of_the_valence_band_top_percent": {"Mn 3d": 51, "O 2p": 36, "V 3d": 8, "the rest": 4}, "shares_within_0.3_eV_of_the_conduction_band_bottom_percent": {"V 3d": 68, "O 2p": 21, "Mn 3d": 4, "Ba 5d": 2, "the rest": 5}, "shares_of_the_highest_filled_state_percent": {"Mn 3d": 51, "O 2p": 41, "V 3d": 4, "the rest": 4}, "shares_of_the_lowest_empty_state_percent": {"V 3d": 70, "O 2p": 16, "Ba 5d": 3, "Mn 3d": 1, "the rest": 10}}, "structure": {"origin_choice": 2, "cell": {"a": 12.613, "c": 8.651}, "sites": [["Ba", "8a", 0, 0.25, 0.375], ["Mn", "16f", 0.1688, 0.4188, 0.125], ["V", "16e", 0.0788, 0, 0.25], ["O", "32g", 0.0015, 0.0879, 0.657], ["O", "32g", 0.1554, 0.0722, 0.3796]], "relaxed_in": "r²SCAN+U (U = 1.7 eV on Mn and 1 eV on V)", "starting_structure": "a measured one from the Crystallography Open Database"}, "ground_state": {"method": "r²SCAN+U", "program": "our DFT code", "energy_above_hull_meV_per_atom": 0, "magnetic_order": "antiferromagnetic"}, "notes_on_the_results": {"notes": ["The highest energy at which Ba 5p holds most of the states is −11.43 eV, and the next band begins 5.50 eV above that."]}, "run_times": {"this_property": ["Our DFT code, r²SCAN+U single point with density of states, 2 runs (52 atoms, 4×4×4 k-mesh, 8×8×8 k-mesh for the density of states, spin-polarised): 14 to 15 min each on 16 vCPUs (AMD EPYC).", "Of these, the runs added for the analysis of the shells (methods run: r²SCAN+U) used 4.0 vCPU-hours.", "Of these, the runs added for the analysis of the band edges (methods run: r²SCAN+U) used 3.6 vCPU-hours.", "A calculation may also rest on runs that weren't added for it."]}}